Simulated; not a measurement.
{"material": "V(110) on V₂C(111) (ζ-Fe₂N structure)", "family": "metal films on conducting carbides and nitrides", "design": {"metal": "V(110)", "substrate": "V2C(111)"}, "interface": "V(110) on V₂C(111) (ζ-Fe₂N structure)", "metal_structure": "bcc", "model": "A clean film on a clean face, at 0 K. It is strained to a common cell with at least six of its atoms to a layer, and never to a smaller one or a multiple of that, even where the two lattices match, so it usually meets the face at many different sites. The work of adhesion is the work to part them, or twice the metal's surface energy if that is less. The contact angle follows from it by the Young–Dupré equation.", "method": "r²SCAN+rVV10 with PAW at 450 eV, in the DFT code. The learned potential PET-MAD searched for the face's reconstruction and the film's placing, and DFT relaxed the lowest that it found, with the ceramic's lower half held and the film's outer layers rigid. There is no dipole correction. Each material's crystal and surface energy, and an insulator's band edges, were calculated once beforehand, and aren't among this design's timed runs.", "check_against_measurements": {"summary": "The work of adhesion was compared with published wetting, mostly read at second hand (Samsonov 1980, Xiao 1996, Nicholas 1998, Frage 2002, and others). Nearly all is of liquid drops, whose works were divided by 0.78, the median ratio of the liquids' measured tensions to the calculated surface energies. Only six pairs on these crystals were scored, too few for a verdict. Changes between Ag, Cu, Co and Ni on TiN were 0.89 J/m² off, against 1.68 for predicting none. The one change of substrate was 2.7 J/m² off, against a single doubtful angle for Co on ZrN, so the least change is supported only for a change of metal. On TiN and TiC, Ag, Cu, Co and Sn came out 0.5 to 1.2 J/m² too high. Pairs that reacted in the laboratory or were disputed were left out, though some are allowed here, such as Co on TiC. The angle was not scored, and the height is unchecked. Those six are all on the rock salt structure. Two that were found later, Cu on Mo₂C and Ag on Ti₂SnC, were missed by 0.1 and 0.2 J/m². The second was calculated to wet fully, so its value is just twice silver's surface energy. The other structures are unchecked, as are films of Sb, Bi and compounds.", "properties": {"work of adhesion": {"bar": "missed, with an error in a change of 1.30 J/m² where at most 0.45 was allowed, on 4 independent changes where 8 were needed", "least_change_taken_as_resolved": "1.5 J/m²"}}}, "work_of_adhesion_J_per_m2": 5.02, "work_to_part_J_per_m2": 5.02, "work_to_part_before_sides_relax_J_per_m2": 6.17, "work_to_part_by_PET_MAD_J_per_m2": 4.36, "given_back_as_sides_relax_J_per_m2": {"film": 0.85, "ceramic": 0.3}, "contact_angle_degrees": 44, "metal_surface_energy_J_per_m2": 2.92, "ceramic_surface_energy_mean_of_both_faces_J_per_m2": 3.33, "first_layer_above_highest_ceramic_atom_angstrom": 1.27, "first_layer_to_nearest_ceramic_atom": {"V–V": {"least_angstrom": 2.06, "mean_angstrom": 2.48, "film_atoms": 7, "film_atoms_near_the_least": 2, "near_means_within_angstrom": 0.35}, "V–C": {"least_angstrom": 2.1, "mean_angstrom": 2.52, "film_atoms": 7, "film_atoms_near_the_least": 5, "near_means_within_angstrom": 0.35}}, "in_the_top_angstrom_of_a_cell_of_the_bare_face": "3 V and 2 C", "area_angstrom2": 44.6, "film_principal_strains": [0.0401, -0.0217], "angle_as_laid_between_film_shortest_in_plane_bond_and_face_shortest_repeat_degrees": 21.1, "k_mesh": [4, 4, 1], "crystals": ["V₂C is indexed in Pbcn, with a = 4.503 Å, b = 5.727 Å, c = 4.994 Å, as DFT relaxed it. It started from the Crystallography Open Database's entry 1533881, which PET-MAD relaxed first."], "structure_relaxed_by_PET_MAD": {"cell_angstrom": [[6.724, 0.0, 0.0], [-3.016, 6.632, 0.0], [0.0, 0.0, 26.78]], "elements": ["V", "V", "V", "C", "C", "V", "V", "C", "C", "V", "V", "V", "V", "V", "V", "C", "C", "V", "V", "C", "C", "V", "V", "V", "V", "V", "V", "C", "C", "V", "V", "C", "C", "V", "V", "V", "V", "V", "V", "V", "V", "V", "V", "V", "V", "V", "V", "V", "V", "V", "V", "V", "V", "V", "V", "V", "V", "V", "V", "V", "V", "V", "V", "V"], "positions_angstrom": [[2.548, 0.775, 5.5], [5.268, 0.414, 6.039], [4.353, 5.203, 6.28], [2.402, 5.074, 6.149], [3.93, 1.931, 6.113], [0.477, 4.966, 6.545], [2.511, 3.2, 6.836], [0.526, 3.021, 6.844], [-0.94, 6.359, 6.992], [5.3, 2.971, 7.198], [0.631, 1.109, 7.429], [3.469, 0.838, 7.928], [2.506, 5.711, 8.219], [-1.366, 5.434, 8.692], [0.711, 3.531, 8.929], [-1.274, 3.458, 9.151], [0.234, 0.142, 9.151], [3.465, 3.301, 9.323], [5.548, 1.514, 9.697], [2.095, 4.684, 9.861], [3.585, 1.392, 9.926], [1.621, 1.294, 10.138], [0.642, 6.027, 10.246], [3.5, 5.784, 10.842], [-1.152, 3.913, 11.108], [1.664, 3.73, 11.563], [3.742, 1.799, 11.991], [0.199, 5.1, 11.904], [1.754, 1.802, 12.165], [-0.194, 1.59, 12.176], [-1.179, 6.457, 12.512], [5.15, 2.833, 12.983], [3.557, 6.376, 13.173], [1.603, 6.199, 12.727], [3.765, 4.357, 12.871], [-0.216, 4.132, 13.543], [0.392, 6.899, 14.816], [2.88, 7.925, 14.607], [1.161, 9.755, 14.908], [-0.669, 11.716, 14.846], [-1.22, 8.89, 14.232], [3.755, 10.563, 15.6], [4.797, 5.912, 14.917], [0.125, 5.677, 17.162], [2.588, 6.547, 16.961], [0.711, 8.389, 16.95], [-0.983, 10.279, 17.068], [5.006, 7.59, 16.845], [3.06, 9.238, 17.221], [1.367, 11.305, 17.095], [0.408, 7.019, 19.176], [2.859, 7.967, 19.176], [1.036, 9.862, 19.176], [-0.786, 11.757, 19.176], [-1.415, 8.914, 19.176], [3.488, 10.809, 19.176], [4.681, 6.072, 19.176], [0.093, 5.598, 21.28], [2.544, 6.546, 21.28], [0.722, 8.44, 21.28], [-1.1, 10.335, 21.28], [4.995, 7.493, 21.28], [3.173, 9.388, 21.28], [1.351, 11.283, 21.28]]}, "structure_relaxed_by_DFT": {"cell_angstrom": [[6.724, 0.0, 0.0], [-3.016, 6.632, 0.0], [0.0, 0.0, 26.78]], "elements": ["V", "V", "V", "C", "C", "V", "V", "C", "C", "V", "V", "V", "V", "V", "V", "C", "C", "V", "V", "C", "C", "V", "V", "V", "V", "V", "V", "C", "C", "V", "V", "C", "C", "V", "V", "V", "V", "V", "V", "V", "V", "V", "V", "V", "V", "V", "V", "V", "V", "V", "V", "V", "V", "V", "V", "V", "V", "V", "V", "V", "V", "V", "V", "V"], "positions_angstrom": [[2.548, 0.775, 5.5], [5.268, 0.414, 6.039], [4.353, 5.203, 6.28], [2.402, 5.074, 6.149], [3.93, 1.931, 6.113], [0.477, 4.966, 6.545], [2.511, 3.2, 6.836], [0.526, 3.021, 6.844], [-0.94, 6.359, 6.992], [5.3, 2.971, 7.198], [0.631, 1.109, 7.429], [3.469, 0.838, 7.928], [2.506, 5.711, 8.219], [-1.366, 5.434, 8.692], [0.711, 3.531, 8.929], [-1.274, 3.458, 9.151], [0.234, 0.142, 9.151], [3.465, 3.301, 9.323], [5.55, 1.513, 9.683], [2.102, 4.682, 9.854], [3.585, 1.395, 9.915], [1.612, 1.303, 10.118], [0.639, 6.024, 10.207], [3.522, 5.765, 10.825], [-1.143, 3.876, 11.098], [1.66, 3.718, 11.543], [3.754, 1.781, 11.958], [0.196, 5.089, 11.868], [1.764, 1.8, 12.148], [-0.19, 1.577, 12.129], [-1.165, 6.45, 12.462], [5.17, 2.801, 12.978], [3.564, 6.345, 13.115], [1.608, 6.183, 12.673], [3.78, 4.322, 12.832], [-0.192, 4.121, 13.511], [0.398, 6.878, 14.726], [2.866, 7.902, 14.531], [1.153, 9.734, 14.859], [-0.667, 11.702, 14.771], [-1.214, 8.887, 14.202], [3.733, 10.551, 15.554], [4.8, 5.911, 14.858], [0.123, 5.702, 17.068], [2.591, 6.57, 16.857], [0.694, 8.395, 16.861], [-0.987, 10.275, 16.961], [5.009, 7.587, 16.768], [3.049, 9.236, 17.146], [1.348, 11.339, 17.007], [0.408, 7.044, 19.028], [2.859, 7.992, 19.028], [1.036, 9.887, 19.028], [-0.786, 11.782, 19.028], [-1.415, 8.939, 19.028], [3.488, 10.834, 19.028], [4.681, 6.097, 19.028], [0.093, 5.623, 21.132], [2.544, 6.571, 21.132], [0.722, 8.466, 21.132], [-1.1, 10.36, 21.132], [4.995, 7.518, 21.132], [3.173, 9.413, 21.132], [1.351, 11.308, 21.132]]}, "run_times": ["search of a film's placings with PET-MAD (64 atoms): 85 s on 16 vCPUs (AMD EPYC).", "r²SCAN+rVV10 relaxation of a slab, 5 runs (28 to 64 atoms): 40 to 215 s each on 16 vCPUs (AMD EPYC)."]}